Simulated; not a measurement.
{"formula": "TbTaO4", "space_group": "C2/c", "property": "point defect", "of": {"defect": "Ta vacancy"}, "method": {"name": "HSE06 supercell at one k-point, with the atoms held where r²SCAN left them after a search in PBEsol, and corrected for its size", "program": "VASP 6.6.1, with our DFT code for the band gap and the permittivities, and pydefect 0.10.1 for the correction"}, "notes": ["Charges from +3 to −5 were calculated, in a supercell of 60 atoms whose images lie 9.9 Å apart. There, at one mean-value k-point, away from Γ, VASP relaxed 70 defect structures with PBEsol, and then, with r²SCAN, the best at each charge that the defect held. A relaxation stops, often at its first step in the second functional, once it is predicted to gain under 4 meV more in the first or 8 meV in the second, and that gain is counted. One that runs out of steps may have up to 50 meV left. The size correction (after Kumagai and Oba) uses a static permittivity of 13 to 30 by axis.", "Only the nearest neighbours are listed, so longer bonds may be left out.", "In such a compound of Ta, HSE06's gap may be too wide as well as too narrow, and the levels' depths err with it.", "The remaining notes are on the crystal's structure and ground state.", "Tb is calculated as trivalent, with its 4f electrons held in the core, so their moment and levels are left out. Its PAW file is pslibrary's, regenerated with an added f projector that was set by agreement with VASP.", "Tb's filled 4f level can really lie above the anions' bands, and narrow the gap greatly.", "The gap in r²SCAN is usually too narrow, unless a real 4f level lies inside it.", "The ground state's values with spin–orbit coupling are our DFT code's without it, plus the changes that VASP finds in r²SCAN, since our DFT code can't add it with our PAW files that hold 4f electrons in the core."], "caution": "Some of these results are doubtful; see the notes after them.", "structure": {"cell": {"a": 7.01, "b": 10.995, "c": 5.07, "beta": 130.61}, "sites": [["Tb", "4e", 0, 0.1313, 0.25], ["Ta", "4e", 0, 0.6017, 0.25], ["O", "8f", 0.1564, 0.2905, 0.6602], ["O", "8f", 0.2421, 0.4686, 0.21]], "relaxed_in": "r²SCAN", "starting_structure": "a calculated one from the Materials Project"}, "values": {"host_band_gap_eV": 5.71, "stable_charges": null, "transition_levels": [{"charges": "+2/+1", "above_valence_band_eV": null, "below_conduction_band_eV": null}, {"charges": "+1/0", "above_valence_band_eV": null, "below_conduction_band_eV": null}, {"charges": "0/-1", "above_valence_band_eV": 2.05, "below_conduction_band_eV": 3.65}, {"charges": "-1/-2", "above_valence_band_eV": 2.62, "below_conduction_band_eV": 3.08}, {"charges": "-2/-5", "above_valence_band_eV": 2.64, "below_conduction_band_eV": 3.07}]}, "ground_state": {"method": "r²SCAN", "program": "our DFT code", "energy_above_hull_meV_per_atom": 0, "magnetic_order_without_4f_moments": "none"}, "notes_on_the_results": {"notes": ["VASP then ran HSE06 on ten of the defect's structures and on the perfect cell, with the atoms held. Those are the states that were stable in r²SCAN or might become so, and the hybrid hasn't tested any other charge. The valence-band top is the perfect cell's highest level, moved by r²SCAN's step from its k-point to the true top, and the gap of 5.7 eV is HSE06's by our DFT code. These values leave out spin–orbit coupling, which narrows the ground state's gap by 0.04 eV. The 4f electrons of Tb are held in the core, so any band edge, level or trapping that they would bring is left out.", "The study in r²SCAN has these doubts. The closed shell at a charge of +1 came out unstable beside a stable open one, from whose structure it wasn't started. So a lower form or spin of it may have been missed, and its energy and levels aren't settled. With the Fermi level at the conduction-band bottom, Tb on Ta's site and a distant vacancy of Tb together cost 0.5 eV less, so there this vacancy may turn into such a pair. The hybrid ran only on its structures, so a level beside a charge of +1 isn't settled here either.", "A hybrid can put a charge's structures and spins in another order than r²SCAN does, and tends to favour bonds between anions. So any other one that r²SCAN had relaxed was to be repeated too, if by r²SCAN's differences of energy it would come within 0.2 eV of being stable in HSE06, or within 0.8 eV where it has more such bonds than r²SCAN's choice. That added four runs, at a charge of +2, +1, −1 and −2. For the charge of −1, a state with one more such bond and no unpaired electron lies 0.07 eV below the first one that HSE06 ran, and takes its place. r²SCAN had put it 0.07 eV above its own choice.", "As the Fermi level rises through the gap, the defect's charge seems to go from +2 to +1, then 0, then −1, then −2, then −5. (+2/+1) isn't settled, and came out 1.25 eV above the valence-band top and 4.46 eV below the conduction-band bottom. (+1/0) isn't settled, and came out 1.26 eV above the valence-band top and 4.45 eV below the conduction-band bottom. (0/−1) lies 2.05 eV above the valence-band top and 3.65 eV below the conduction-band bottom. (−1/−2) lies 2.62 eV above the valence-band top and 3.08 eV below the conduction-band bottom. (−2/−5) lies 2.64 eV above the valence-band top and 3.07 eV below the conduction-band bottom. It takes more than one electron at once (negative U), and there the charge −3 lies 0.19 eV higher and −4 lies 0.40 eV higher.", "Counting from the valence-band top, the study from r²SCAN's energies, in the same gap, has (+2/0) at 1.32 eV; (0/−1) at 2.02 eV; (−1/−5) at 2.56 eV. Not all of that study's levels are settled.", "At a charge of −5, its 4 nearest O (at first 1.86 to 1.94 Å away) move by 0.3 to 0.5 Å outwards. At a charge of −2, with one unpaired electron and 72% of the atoms' spin on one O, one O atom nearby moves 1.7 Å, into the empty site, and then has 1 O at 1.37 Å. At a charge of −1, one O atom nearby moves 2.0 Å, into the empty site, and then has 2 O at 1.44 to 1.47 Å. At a charge of 0, with one unpaired electron and 74% of the atoms' spin on two O, one O atom nearby moves 2.0 Å, into the empty site, and then has 2 O at 1.35 to 1.38 Å. At a charge of +1, one O atom nearby moves 1.3 Å towards the site, and then has 2 O at 1.40 to 1.48 Å, while one other O atom moves 1.2 Å towards the site, and 4 atoms have between them formed 3 O–O bonds of 1.40 to 1.48 Å. At a charge of +2, with one unpaired electron and 79% of the atoms' spin on two O, one O atom nearby moves 1.4 Å towards the site, and then has 1 O at 1.23 Å, while one other O atom moves 1.2 Å, and 4 atoms have between them formed 2 O–O bonds of 1.23 to 1.33 Å.", "At a charge of +3, HSE06 leaves a force of 2.2 eV/Å, net of any in the perfect cell, on an atom of a localised state that misses being stable by 0.11 eV, so that state might gain up to some tenths of an eV by relaxing.", "At a charge of −3 or above, the vacancy's holes can bond the anions around it in many ways. So further starting structures brought those anions together, or moved one towards the empty site. The most promising new structures, if any, were also relaxed in r²SCAN, and count where it finds them clearly lower. A still lower one isn't ruled out. A real Tb ion may take a hole itself, and turn tetravalent, so a state or level that has holes on other atoms may not be real. At a charge of −5 the correction for the cell's size is 3.1 eV. It takes the charge as a point, and hasn't been tested here at so high a charge, so what rests on that state is less sure than usual.", "Another form of this crystal is 4 meV per atom lower, so this one may be unstable to a distortion that this supercell can't hold."], "on_the_method": {"known_error": "This sort of defect wasn't checked systematically, but donors' levels deeper than 0.1 eV were 0.3 eV from measured ones on average, and anion vacancies' 0.5 eV."}}, "run_times": {"this_property": ["Our DFT code, r²SCAN single point (12 atoms, 75 k-points): 6 s on 4 vCPUs (AMD EPYC).", "Our DFT code, HSE06 single point with band energies (12 atoms, 45 k-points, bands at 5 k-points): 50 s on 16 vCPUs (AMD EPYC).", "Our DFT code, r²SCAN single point with band energies (12 atoms, 128 k-points, bands at 4 k-points): 6 s on 4 vCPUs (AMD EPYC).", "Our DFT code, r²SCAN DFPT Γ-point phonons, permittivity and Born charges with their ground state (12 atoms, 75 k-points, 144-point k-mesh for the field's response in a reduced basis, 672-point k-mesh for the sum of the electric susceptibility): 3.7 min on 16 vCPUs (AMD EPYC).", "pydefect, finite-size charge corrections, 98 runs: 1 to 4 s each on 4 vCPUs, summing to 3.5 min.", "Its runs, timed or not, include those on the perfect crystal, and the semilocal search for the defect's structures."]}}